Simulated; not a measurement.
{"formula": "Mg2NiWO6", "space_group": "P2_1/c", "property": "effective masses", "method": {"name": "r²SCAN+U without spin–orbit coupling or phonons, as the bare bands' conductivity masses, averaged over each edge's carriers at 300 K", "program": "The DFT code and BoltzTraP2 26.3.1"}, "notes": ["A carrier's mass is the harmonic mean over directions.", "The distance to the next band is the least at one k-point, among the states within 0.1 eV of the edge.", "Spin–orbit coupling on its heavy atoms can change the masses markedly.", "The moments are held in their order, which a real crystal may have lost at 300 K. Another order, even of nearly the same energy, can halve or double a heavy mass.", "These masses can depend strongly on the U, and with the same U two codes differed by a quarter in one of our tests. Real carriers in such a crystal may hop as small polarons, which are left out.", "The remaining notes are on the crystal's structure and ground state.", "In our tests on oxides of divalent Mn or Ni, the gap in r²SCAN with a U was mostly too narrow, by up to 1.8 eV.", "r²SCAN+U can choose the wrong magnetic order, or give one to a crystal that really has none."], "caution": "Some of these results are doubtful; see the notes after them.", "structure": {"cell": {"a": 5.094, "b": 5.28, "c": 9.07, "beta": 123.79}, "sites": [["Mg", "4e", 0.2284, 0.0543, 0.7364], ["Ni", "2a", 0, 0, 0], ["W", "2d", 0.5, 0, 0.5], ["O", "4e", 0.131, 0.1765, 0.4452], ["O", "4e", 0.2504, 0.697, 0.4171], ["O", "4e", 0.3936, 0.0742, 0.2633]], "relaxed_in": "r²SCAN+U (U = 2.4 eV on Ni and 3 eV on W)", "starting_structure": "a calculated one from the Materials Project"}, "values": {"electron_mass_mₑ": 4.4, "electron_masses_by_direction_mₑ": {"at 28° from [101]": 2.7, "along b": 5.4, "at 9° from [10−1]": 7.6}, "electron_density_of_states_mass_mₑ": 6.5, "effective_density_of_conduction_states_at_300_K_per_cm3": 4.1e+20, "distance_to_the_next_conduction_band_of_its_spin_eV": 0.0, "hole_mass_mₑ": 4.0, "hole_masses_by_direction_mₑ": {"along b": 3.0, "at 3° from a": 3.3, "at 3° from the normal to the ab plane": 9.3}, "hole_density_of_states_mass_mₑ": 6.2, "effective_density_of_valence_states_at_300_K_per_cm3": 3.8e+20, "distance_to_the_next_valence_band_of_its_spin_eV": 0.0}, "ground_state": {"method": "r²SCAN+U", "program": "dft", "energy_above_hull_meV_per_atom": 85, "magnetic_order": "antiferromagnetic"}, "notes_on_the_results": {"notes": ["Two bands of one spin meet at the valence top, to within 5 meV.", "The magnetic cell is twice as large as the crystal's primitive cell. That folds the bands, so the next band can be the same one, brought from another wavevector."], "on_the_method": {"known_error": "We have no test on magnets or on bands as narrow as its electrons' and holes', whose masses depend strongly on the functional and the U, and whose real carriers often hop as small polarons."}}, "run_times": {"this_property": ["r²SCAN+U single point with band energies, 9 runs (40 atoms, 96 k-points, spin-polarised): from 41 s (bands at 2 k-points) to 2.9 min (bands at 277 k-points) on 16 vCPUs (AMD EPYC), summing to 16 min.", "BoltzTraP2, band interpolation and Boltzmann transport (40 atoms, 28 bands, 560 irreducible k-points): 34 s on 4 vCPUs (AMD EPYC).", "Together these used 4.2 vCPU-hours."]}}